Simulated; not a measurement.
{"formula": "MnAu4Al2", "space_group": "I4/mmm", "property": "electric field gradients and quadrupole couplings", "method": {"name": "r²SCAN", "program": "dft", "known_error": "These runs use the DFT code's usual PAW data, as the ground state did."}, "notes": ["The gradients are for atoms at rest. Vzz is the tensor's principal value of largest size. A coupling is the size of eQVzz/h, for the isotope's tabulated quadrupole moment Q (Stone, IAEA, INDC(NDS)-0833, 2021).", "Spin–orbit coupling is left out, which can move the gradients at and beside Au. In our tests it moved some heavy elements' by next to nothing, and Bi's in Bi₂Se₃ by over half.", "The gradients are those of the magnetic state, whose order, uneven filling of the orbitals or slight distortion can give a site a gradient or an asymmetry that the structure's symmetry forbids. Where it makes a site's atoms differ, the largest is given. An NQR line leaves out the hyperfine field of that order, which would split it.", "The remaining notes are on the crystal's structure and ground state.", "r²SCAN can give a metal moments that are too large, or that the real one lacks, and can choose the wrong order."], "caution": "Some of these results are doubtful; see the notes after them.", "structure": {"cell": {"a": 6.269, "c": 6.197}, "sites": [["Mn", "2a", 0, 0, 0], ["Au", "8f", 0.25, 0.25, 0.25], ["Al", "4c", 0, 0.5, 0]], "relaxed_in": "r²SCAN", "starting_structure": "a calculated one from the Alexandria database"}, "values": {"sites": {"Mn": {"Vzz_1e21_V_per_m2": 0.77, "asymmetry": 0.0, "isotope": "55Mn", "quadrupole_coupling_size_MHz": 6.14, "highest_NQR_line_MHz": 1.84}, "Au": {"Vzz_1e21_V_per_m2": 10.3, "asymmetry": 0.24, "Vzz_axis": "at 68° to its shortest bond (to Mn)", "isotope": "197Au", "quadrupole_coupling_size_MHz": 136, "highest_NQR_line_MHz": 68.7}, "Al": {"Vzz_1e21_V_per_m2": 0.73, "asymmetry": 0.44, "isotope": "27Al", "quadrupole_coupling_size_MHz": 2.6, "highest_NQR_line_MHz": 0.752}}}, "ground_state": {"method": "r²SCAN", "program": "dft", "energy_above_hull_meV_per_atom": 51, "magnetic_order": "antiferromagnetic"}, "notes_on_the_results": {"notes": ["At Au, a coarser mesh of k-points changes the gradient by 5%.", "By Löwdin's projections in the DFT code, Au's d orbitals hold 9.66 electrons, and dxy + dx²−y² − (dxz + dyz)/2 − dz² is −0.09, with z along the axis of Vzz. These counts move charge from anions to cations, so they compare only between sites with like neighbours, and to about 0.03 electron. A positive imbalance makes Vzz more positive, but uneven p orbitals, which aren't counted, often outweigh it.", "The gradient at Au is less sure than the known error says. Those of linear gold(I) were 11 to 38% too small, and those of square-planar gold(III) up to 1.9 mm/s off, most of all where the measured one is near zero.", "At Mn and Al, a coarser mesh of k-points may change the gradient by up to a quarter, or by 0.04 × 10²¹ V/m² where it is small."]}, "run_times": {"this_property": ["r²SCAN single point with electric field gradients (14 atoms, 700 k-points, spin-polarised): 2.1 min on 4 vCPUs (Intel Xeon).", "r²SCAN single point with electric field gradients on a coarser k-mesh as a check (14 atoms, 360 k-points, spin-polarised): 93 s on 4 vCPUs (Intel Xeon).", "r²SCAN single point (14 atoms, 360 k-points, spin-polarised): 25 s on 16 vCPUs (AMD EPYC).", "Together these used 21 vCPU-minutes."]}}